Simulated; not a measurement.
{"formula": "Nb2Co2GaBi", "space_group": "I-42d", "property": "Seebeck coefficient against doping and temperature", "of": {"carriers": "electrons"}, "method": {"name": "Boltzmann equation at a constant relaxation time, on r²SCAN's bands with spin–orbit coupling", "program": "The DFT code and BoltzTraP2 26.3.1", "known_error": "In our only tests with gaps over 1 eV in r²SCAN, on three oxides and TiCoSb, whose gaps reach 2.2 eV, it fell short of all 14 measured coefficients, typically by a third."}, "notes": ["BoltzTraP2 interpolated the bands from 145 k-points that symmetry leaves distinct, and misses further points near the edges by about 2 meV.", "In an intermetallic compound of a transition metal, HSE06 can make the gap far too wide.", "Each mass is that of one parabolic band with as many electrons and the same conductivity or Seebeck coefficient. Those are of the electrons alone, and count the undoped crystal's own among them.", "The values without an axis are for grains of all orientations side by side.", "While one sign of carrier conducts, the coefficient depends on how the relaxation time changes with energy, and not on its length. The second set of values has scattering in proportion to the density of states, which in doped crystals missed measurements by more, nearly always falling short, and sometimes had the wrong sign.", "Doping only moves the Fermi level in the static crystal's bands, which is crude at 10²¹ per cm³. Phonon drag and polarons are left out, and whether the crystal can be so doped or so heated isn't calculated.", "The remaining notes are on the crystal's structure and ground state.", "r²SCAN puts the magnetic metals Cr, Fe and Co too low in energy beside many of their compounds, so one that has been made can seem unstable, most of all where that element is among its competing phases.", "In an intermetallic compound, boride, carbide or silicide of a transition metal, the gap in r²SCAN can be too wide as well as too narrow."], "caution": "Some of these results are doubtful; see the notes after them.", "structure": {"cell": {"a": 5.888, "c": 11.726}, "sites": [["Nb", "8c", 0, 0, 0.2403], ["Co", "8d", 0.2376, 0.25, 0.125], ["Ga", "4a", 0, 0, 0], ["Bi", "4b", 0, 0, 0.5]], "relaxed_in": "r²SCAN", "starting_structure": "a calculated one from the Open Quantum Materials Database"}, "values": {"net_doping_per_cm3": [1e+18, 1e+19, 1e+20, 1e+21], "seebeck_coefficient_microvolt_per_K": {"300 K": [-647, -450, -261, -101], "600 K": [-747, -549, -353, -168], "900 K": [-402, -587, -402, -210]}, "seebeck_coefficient_with_scattering_by_density_of_states_microvolt_per_K": {"300 K": [-548, -353, -180, -61], "600 K": [-672, -474, -281, -114], "900 K": [-347, -522, -338, -155]}, "seebeck_coefficient_by_axis_microvolt_per_K": {"a": {"300 K": [-650, -453, -265, -111], "600 K": [-758, -560, -364, -179], "900 K": [-410, -597, -412, -219]}, "c": {"300 K": [-641, -443, -252, -76], "600 K": [-718, -520, -322, -133], "900 K": [-376, -556, -371, -180]}}, "conductivity_over_relaxation_time_1e18_per_ohm_m_s": {"300 K": [0.018, 0.18, 1.8, 18], "600 K": [0.017, 0.17, 1.7, 17], "900 K": [0.032, 0.16, 1.6, 15]}, "conductivity_over_relaxation_time_by_axis_1e18_per_ohm_m_s": {"a": {"300 K": [0.019, 0.19, 1.9, 19], "600 K": [0.019, 0.19, 1.9, 19], "900 K": [0.037, 0.18, 1.8, 18]}, "c": {"300 K": [0.017, 0.17, 1.7, 15], "600 K": [0.014, 0.14, 1.4, 12], "900 K": [0.023, 0.11, 1.1, 9.6]}}, "undoped_seebeck_coefficient_microvolt_per_K": {"600 K": -34, "900 K": -112}, "undoped_seebeck_coefficient_with_scattering_by_density_of_states_microvolt_per_K": {"600 K": 205, "900 K": -86}, "undoped_seebeck_coefficient_by_axis_microvolt_per_K": {"a": {"600 K": -14, "900 K": -118}, "c": {"600 K": -92, "900 K": -93}}, "undoped_conductivity_over_relaxation_time_1e18_per_ohm_m_s": {"600 K": 0.00041, "900 K": 0.027}, "undoped_conductivity_over_relaxation_time_by_axis_1e18_per_ohm_m_s": {"a": {"600 K": 0.00046, "900 K": 0.031}, "c": {"600 K": 0.00032, "900 K": 0.019}}, "undoped_carriers_of_each_sign_per_cm3": {"600 K": 1.2e+16, "900 K": 1e+18}, "fermi_level_above_the_conduction_band_bottom_eV": {"300 K": [-0.12, -0.06, 0.01, 0.11], "600 K": [-0.31, -0.19, -0.06, 0.08], "900 K": [-0.48, -0.34, -0.16, 0.04]}, "conductivity_mass_in_electron_masses": {"300 K": [1.5, 1.5, 1.5, 1.6], "600 K": [1.6, 1.6, 1.6, 1.7], "900 K": [1.8, 1.8, 1.8, 1.9]}, "seebeck_mass_in_electron_masses": {"300 K": [3.3, 3.3, 3.4, 3.7], "600 K": [3.6, 3.6, 3.6, 3.6], "900 K": [3.5, 3.5, 3.5, 3.5]}, "highest_power_factor_over_relaxation_time_1e10_W_per_m_K2_s": {"300 K": 19, "600 K": 47, "900 K": 66}, "doping_at_that_power_factor_per_cm3": {"300 K": 6e+20, "600 K": 1e+21, "900 K": 1e+21}, "seebeck_coefficient_at_that_power_factor_microvolt_per_K": {"300 K": -130, "600 K": -168, "900 K": -210}, "gap_of_these_bands_eV": 1.05}, "ground_state": {"method": "r²SCAN", "program": "dft", "energy_above_hull_meV_per_atom": 74, "magnetic_order": "none"}, "notes_on_the_results": {"notes": ["The undoped crystal's own electrons and holes change the coefficient by 10 μV/K or more up to 10¹⁹ per cm³ at 900 K, and the second set's often at heavier doping and lower temperature too. Those values hang on the gap, and on giving electrons and holes the same relaxation time. HSE06 gives these bands a gap of 1.25 eV.", "The bands have a gap of 1.05 eV, against a gap of 1.10 eV without spin–orbit coupling.", "Within 0.3 eV of their bottom, the conduction bands have minima at Γ (one valley), at the zone-boundary point k = (0, 0, 1) (one valley, shared by 2 bands, 0.02 eV higher), at the zone-boundary point k = (0, 0, 1) (one valley, shared by 2 bands, 0.06 eV higher) and at Γ (one valley, 0.08 eV higher). Here k is in the reciprocal axes of the conventional cell. Valleys with a barrier of under 15 meV between them count as one.", "The undoped values hang on the gap, and the coefficient above all on the assumption that electrons and holes have the same relaxation time. At 600 K the two sets disagree even in its sign, so the bands alone don't settle it. At 600 K they hold only for a perfect crystal, since a real one's defects can outnumber so few carriers. At 300 K the gap is too wide for the sums to give them.", "The highest power factor is sought among the dopings of 10¹⁷ to 10²¹ per cm³ that give the coefficient the carriers' own sign, and leave the Fermi level within 0.5 eV of the gap. At 600 and 900 K it is still rising at one of those limits."]}, "run_times": {"this_property": ["r²SCAN+SOC single point with band energies, 3 runs (12 atoms, 75 k-points): from 39 s (bands at 51 k-points) to 63 s (bands at 103 k-points) on 16 vCPUs (Intel Xeon), summing to 2.6 min.", "BoltzTraP2, band interpolation and Boltzmann transport (12 atoms, 40 bands, 145 irreducible k-points): 11 s on 4 vCPUs (AMD EPYC).", "BoltzTraP2, band interpolation and search for valleys (12 atoms, 40 bands, 145 irreducible k-points): 3 s on 4 vCPUs (AMD EPYC).", "Together these used 42 vCPU-minutes."]}}